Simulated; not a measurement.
{"formula": "CrNi14Zn", "space_group": "P4/mmm", "property": "magnetocrystalline anisotropy and orbital moments", "method": {"name": "r²SCAN with spin–orbit coupling, in the projected form, by second variation, summed by tetrahedra", "program": "dft", "known_error": "On 20 ferromagnetic metals in our tests, given their measured structures and orders, it had the measured easy direction for 16 and the anisotropy constant within a factor of two for 10, but another order can reverse its sign. r²SCAN has no unique form for spins that can tilt. On 60 random magnets with small cells, in the DFT code but with smearing, older PAW data and coarser k-meshes, the spin–orbit part in its multicollinear form, which we trust less, differed from the projected form's by a median of 21%, and had the other sign for 6. In the projected form, second variation came within 10% of self-consistent runs for 56 of the 58 of those that had both."}, "notes": ["The anisotropy is for 0 K, and includes the dipolar energy. We haven't tested the orbital moments against measurements.", "The remaining notes are on the crystal's structure and ground state.", "r²SCAN puts the magnetic metals Cr, Fe and Co too low in energy beside many of their compounds, so one that has been made can seem unstable, most of all where that element is among its competing phases.", "r²SCAN can give a metal moments that are too large, or that the real one lacks, and can choose the wrong order."], "caution": "Some of these results are doubtful; see the notes after them.", "values": {"anisotropy_constant_MJ_per_m3": 0.058, "anisotropy_energy_meV_per_magnetic_atom": 0.0048, "easy_axis": "c", "direction_is_clear_of_the_k_point_error": false, "spin_magnetisation_T": 0.38, "orbital_moments_μB": {"spins along c": {"Cr": 0.003, "Ni1": 0.062, "Ni2": 0.056, "Ni3": 0.047, "Ni4": 0.027, "Ni5": 0.043}, "spins along a": {"Cr": 0.006, "Ni1": 0.066, "Ni2": 0.057, "Ni3": 0.049, "Ni4": 0.032, "Ni5": 0.042}}}, "structure": {"cell": {"a": 4.954, "c": 7.032}, "sites": [["Cr", "1a", 0, 0, 0], ["Ni", "1b", 0, 0, 0.5], ["Ni", "1d", 0.5, 0.5, 0.5], ["Ni", "2e", 0, 0.5, 0.5], ["Ni", "2f", 0, 0.5, 0], ["Ni", "8r", 0.2491, 0.2491, 0.2551], ["Zn", "1c", 0.5, 0.5, 0]], "relaxed_in": "r²SCAN", "starting_structure": "a calculated one from the Alexandria database"}, "ground_state": {"method": "r²SCAN", "program": "dft", "energy_above_hull_meV_per_atom": 20, "magnetic_order": "ferrimagnetic"}, "notes_on_the_results": {"notes": ["In the calculated order, spins are parallel out to 2.49 Å, and opposed in all of the Cr–Ni5 pairs at 2.50 Å and in none of the Ni5–Ni5 pairs at 3.44 Å. That leaves out the Ni atoms with smaller moments. An element's sites are numbered as they come in the structure. The real crystal's pattern can be another.", "Spin–orbit coupling is added to the collinear state by second variation. In r²SCAN the spin moments within atomic spheres are Cr −2.60, Ni1 1.00, Ni2 0.87, Ni3 0.76, Ni4 0.43, Ni5 0.63 μB. The magnetic atoms are taken to be those of Cr, Ni1, Ni2, Ni3 and Ni5.", "The easy axis comes out as c. Spins at right angles to it, along a, cost 0.0048 meV per magnetic atom more, so K = 0.058 MJ/m³, to within about 0.046 from the k-points and how they are summed. K is too near its error, so which direction is easier isn't settled.", "In meV per magnetic atom, the energy along a less that along c is made of +0.0025 from spin–orbit coupling in second variation with smearing, +0.0076 from removing the smearing and −0.0053 from the dipolar fields between the atoms (without a sample's shape). Half the change in each element's spin–orbit energy is Cr −0.0008, Ni +0.0030, Zn +0.0002. That splits what two elements cause together equally between them, and would add up to the first part if second order were exact. The shares leave out what removing the smearing adds, so they are at best a rough guide to which element causes the anisotropy.", "Orbital moments are means over a site's atoms, projected on orthogonalised (Löwdin) atomic orbitals, in second variation, and positive where parallel to the atom's spin.", "The anisotropy field 2|K|/M would be 0.380 T and the hardness 0.70, but no field, magnetic hardness or energy product is given as a value, since K's sign isn't settled.", "The dipolar part is summed over the spin density of the run without spin–orbit coupling. It leaves out each atom's field on itself, taking an atom to be all the points that lie nearest to it.", "In its projected form, r²SCAN sees the spin density only along the direction that is being tested, so a tilt of the spins away from that direction has no exchange field.", "The finest k-mesh has 1,728 points. The directions' energies are summed on it by tetrahedra, which have no smearing but converge more slowly with the k-mesh. The density, the spin and orbital moments and the elements' shares have a Gaussian smearing of 0.1 eV. The PAW data and the cutoff, of 528 eV, are the defaults of the DFT code."]}, "run_times": {"this_property": ["r²SCAN single point (16 atoms, 216 k-points, spin-polarised): 1.7 min on 4 vCPUs (Intel Xeon).", "NumPy and SciPy, dipolar sum over the spin density: 18 s on 4 vCPUs (Intel Xeon).", "r²SCAN single point with force-theorem magnetic anisotropy, continued from the converged state (16 atoms, 216 k-points, 1,728-point k-mesh for the non-self-consistent bands, spin-polarised): 15 min on 4 vCPUs (Intel Xeon).", "Together these used 69 vCPU-minutes."]}}